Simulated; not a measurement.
{"title": "Os dissolved in HfC", "series": ["Guests in HfC, between the sites", "Guests in HfC, on the C site", "Guests in HfC, on the Hf site", "Os in conducting carbides, between the sites", "Os in conducting carbides, on a metal's site", "Os in conducting carbides, on a non-metal's site"], "method": "Plane-wave PAW DFT in our DFT code, in a neutral periodic cell of the ideal crystal, of fixed size, at 0 K, with no zero-point energy or spin–orbit coupling. The learned potential PET-OMat-S 1.0 proposed starting structures, and gives none of the values. r²SCAN relaxed them with quicker settings: a 2×2×2 k-mesh, a smearing of 0.2 eV, coarser grids, larger cores for a host's late metals, and plane waves that fade out around 390 eV. r²SCAN's energies are single points at those structures, on a 5×5×5 mesh (interpolated from a coarser one) with that cutoff at 570 eV and a search for lower electronic and magnetic states, and are extrapolated from a smearing of 0.1 eV to none. PBEsol, RPBE and optB86b-vdW gave single points on the coarse mesh, with spin only where r²SCAN has moments and with those structures stretched to each one's own lattice, and take r²SCAN's correction for the mesh.", "definitions": "A solution energy is that of putting one guest atom in the crystal, and is positive where that costs energy. The guest comes from hexagonal close-packed Os. A removed host atom goes to a reservoir at either of two limits. Each is where the host meets that pure element (hexagonal close-packed Hf; diamond) or, if that comes first, where the other element's vacancies cost nothing. Each method has its own limits, which are named as in r²SCAN. These are outer bounds, which ignore antisites, the host's other compounds and any that the guest would form. A relaxation volume is by how much the defect would swell a free crystal, from the cell's pressure. The strain energy is roughly what that swelling would take off the solution energy, and hasn't been taken off. A route's highest saddle includes the making of any vacancy, and so is its activation energy in equilibrium, along its easiest direction. Routes and sites that aren't listed aren't compared, and may be lower.", "known_errors": "These solution energies haven't been checked against measurements. Interstitials' barriers in compounds haven't been checked against measurements. In compounds, activation energies were on average 51% off the measured ones, and 9 of 10 were too high. That misses our mark for the values. In tests, a final mesh 1.6 times as dense moved 9 solution energies by 0.03 eV on average (0.9% of their size, and 0.06 eV at most). Cells of twice the size moved 15 solution energies by 0.05 eV on average (1.4% of their size, and 0.19 eV at most). VASP in our DFT code's place moved 9 solution energies by 0.01 eV on average (0.3% of their size, and 0.03 eV at most).", "doubts": ["Some of these results are doubtful; see the notes after them."], "host": {"name": "HfC", "structure": "rock salt", "space_group": "Fm-3m (225)", "r²SCAN lattice constants, Å": [4.641, 4.641, 4.641], "r²SCAN bulk modulus, GPa": 245, "supercell": "128 sites, at least 13.13 Å from their images", "formation energy, eV per atom": {"r²SCAN": -1.14, "PBEsol": -1.0, "RPBE": -0.97, "optB86b-vdW": -1.05}, "r²SCAN mean Bader charges, e": {"Hf": 2.07, "C": -2.07}, "r²SCAN chemical potentials, in eV from the pure elements'": {"Hf-rich (where C vacancies cost nothing)": {"Hf": -0.84, "C": -1.44}, "C-rich": {"Hf": -2.28, "C": 0.0}}}, "sites": {"on the Hf site": {"solution energy, eV": {"against pure Hf": {"r²SCAN": 4.53, "PBEsol": 4.25, "RPBE": 4.22, "optB86b-vdW": 4.29}, "Hf-rich (where C vacancies cost nothing)": {"r²SCAN": 3.7, "PBEsol": 3.46, "RPBE": 3.39, "optB86b-vdW": 3.61}, "C-rich": {"r²SCAN": 2.25, "PBEsol": 2.24, "RPBE": 2.27, "optB86b-vdW": 2.19}}, "agreement": "r²SCAN, PBEsol, RPBE and optB86b-vdW put its value against pure Hf from 4.22 to 4.53 eV, a spread of 7% of r²SCAN's value.", "in r²SCAN": {"guest's nearest atoms' distances, Å": {"C": [2.29, 2.29, 2.29, 2.29, 2.29, 2.29]}, "guest's Bader charge, e": 0.78, "guest's Bader volume, Å³": 15.1, "guest's moment, μB": 0.0, "relaxation volume, Å³": -6.3, "those distances in the perfect crystal, Å": {"C": [2.32, 2.32, 2.32, 2.32, 2.32, 2.32]}, "guest's distance from the site, Å": 0.0, "largest move of a host atom, Å": 0.03, "strain energy of the fixed cell, eV": 0.02, "atoms around the guest (x y z from it, Å)": "C -2.29 0.00 0.00; C 0.00 -2.29 0.00; C 0.00 0.00 -2.29; C 0.00 0.00 2.29; C 0.00 2.29 0.00; C 2.29 0.00 0.00; Hf -2.31 -2.31 0.00; Hf -2.31 0.00 -2.31; Hf 0.00 -2.31 -2.31; Hf -2.31 2.31 0.00; Hf -2.31 0.00 2.31; Hf 0.00 2.31 -2.31; Hf 0.00 -2.31 2.31; Hf 0.00 2.31 2.31; Hf 2.31 -2.31 0.00; Hf 2.31 0.00 -2.31; Hf 2.31 2.31 0.00; Hf 2.31 0.00 2.31"}}, "on the C site": {"solution energy, eV": {"against pure C": {"r²SCAN": 7.97, "PBEsol": 7.97, "RPBE": 7.56, "optB86b-vdW": 7.8}, "Hf-rich (where C vacancies cost nothing)": {"r²SCAN": 6.52, "PBEsol": 6.75, "RPBE": 6.44, "optB86b-vdW": 6.38}, "C-rich": {"r²SCAN": 7.97, "PBEsol": 7.97, "RPBE": 7.56, "optB86b-vdW": 7.8}}, "agreement": "r²SCAN, PBEsol, RPBE and optB86b-vdW put its value against pure C from 7.56 to 7.97 eV, a spread of 5% of r²SCAN's value.", "in r²SCAN": {"guest's nearest atoms' distances, Å": {"Hf": [2.42, 2.42, 2.42, 2.61, 2.61, 2.62], "C": [2.93, 2.93, 2.93]}, "guest's Bader charge, e": -1.58, "guest's Bader volume, Å³": 20.7, "guest's moment, μB": 0.0, "relaxation volume, Å³": 17.1, "those distances in the perfect crystal, Å": {"Hf": [2.32, 2.32, 2.32, 2.32, 2.32, 2.32]}, "guest's distance from the site, Å": 0.42, "largest move of a host atom, Å": 0.33, "strain energy of the fixed cell, eV": 0.14, "atoms around the guest (x y z from it, Å)": "Hf 0.34 -2.37 0.34; Hf -2.37 0.34 0.34; Hf 0.34 0.34 -2.37; Hf 0.24 0.25 2.59; Hf 2.59 0.25 0.24; Hf 0.24 2.59 0.24; C -2.06 -2.06 0.27; C -2.06 0.27 -2.06; C 0.27 -2.06 -2.06; C 0.25 -2.13 2.60; C 2.60 -2.13 0.25; C -2.13 0.25 2.60; C -2.13 2.60 0.25; C 0.25 2.60 -2.14; C 2.60 0.25 -2.14"}}, "added, as an interstitial": {"solution energy, eV": {"r²SCAN": 9.48, "PBEsol": 9.63, "RPBE": 9.09, "optB86b-vdW": 9.51}, "agreement": "r²SCAN, PBEsol, RPBE and optB86b-vdW put it from 9.09 to 9.63 eV, a spread of 6% of r²SCAN's value.", "in r²SCAN": {"form": "The guest lies off the sites, 1.24 Å from the nearest. Empty or shared site: Hf (1.2 Å from the guest). An atom of Hf (2.2 Å from the guest) lies off the sites, 2.09 Å from an atom of C.", "guest's nearest atoms' distances, Å": {"C": [1.95, 1.96, 1.96], "Hf": [2.23]}, "guest's Bader charge, e": 0.1, "guest's Bader volume, Å³": 14.5, "guest's moment, μB": 0.0, "relaxation volume, Å³": 26.7, "atoms around the guest (x y z from it, Å)": "C 0.66 1.71 0.66; C -1.72 -0.67 0.66; C 0.66 -0.67 -1.72; Hf 1.28 -1.29 1.28; Hf -1.77 1.77 0.73; Hf 0.73 1.77 -1.77; Hf -1.77 -0.74 -1.77; C -1.67 1.67 -1.67; C 0.74 -0.74 3.22; C 3.22 -0.74 0.73; C 0.74 -3.23 0.73", "strain energy of the fixed cell, eV": 0.34}}}, "compared": {"Hf-rich (where C vacancies cost nothing)": {"lowest of these sites": {"r²SCAN": "Hf site", "PBEsol": "Hf site", "RPBE": "Hf site", "optB86b-vdW": "Hf site"}, "each route's highest saddle over the guest on its lowest site, eV": {"as an interstitial": {"r²SCAN": 6.87, "PBEsol": 7.08, "RPBE": 6.7, "optB86b-vdW": 6.87}, "by Hf vacancies": {"r²SCAN": 12.24, "PBEsol": 12.38, "RPBE": 11.11, "optB86b-vdW": 12.18}, "by C vacancies": {"r²SCAN": 5.1, "PBEsol": 5.24, "RPBE": 4.96, "optB86b-vdW": 4.91}}, "lowest of these routes": {"r²SCAN": "by C vacancies", "PBEsol": "by C vacancies", "RPBE": "by C vacancies", "optB86b-vdW": "by C vacancies"}}, "C-rich": {"lowest of these sites": {"r²SCAN": "Hf site", "PBEsol": "Hf site", "RPBE": "Hf site", "optB86b-vdW": "Hf site"}, "each route's highest saddle over the guest on its lowest site, eV": {"as an interstitial": {"r²SCAN": 8.31, "PBEsol": 8.3, "RPBE": 7.82, "optB86b-vdW": 8.29}, "by Hf vacancies": {"r²SCAN": 10.79, "PBEsol": 11.17, "RPBE": 9.99, "optB86b-vdW": 10.76}, "by C vacancies": {"r²SCAN": 9.44, "PBEsol": 8.89, "RPBE": 8.32, "optB86b-vdW": 9.16}}, "lowest of these routes": {"r²SCAN": "as an interstitial", "PBEsol": "as an interstitial", "RPBE": "as an interstitial", "optB86b-vdW": "as an interstitial"}}}, "notes_on_the_results": {"doubts": ["The route by Hf vacancies has doubts, which its own record lists."]}, "run_times": ["r²SCAN relaxation of the perfect supercell, in our DFT code (128 atoms): 133 s on 16 vCPUs (AMD EPYC).", "r²SCAN single points at the full cutoff, on the fine mesh with a search for lower electronic states, and on the coarse mesh, in our DFT code, 6 runs (128 to 129 atoms): 48 to 108 s each on one H100.", "single points in PBEsol, RPBE, optB86b-vdW, in our DFT code, 4 runs (128 to 129 atoms): 12 to 28 s each on one H100.", "relaxations of a reference crystal or molecule in each functional, in our DFT code, 8 runs (2 to 8 atoms): 9 to 38 s each on 8 vCPUs (AMD EPYC, AMD EPYC 9755).", "a search for single sites' forms with the learned potential PET-OMat-S 1.0, which only proposes structures, 2 runs (128 atoms): 62 to 66 s each on 4 vCPUs (AMD EPYC).", "r²SCAN relaxations of one site, in our DFT code, 2 runs (128 atoms): 499 to 721 s each on 8 vCPUs (AMD EPYC 9755).", "a search for forms and paths with the learned potential PET-OMat-S 1.0, which only proposes structures (129 atoms): 599 s on 8 vCPUs (Intel Xeon).", "a stretch of the search for the lowest path, which is many r²SCAN relaxations and elastic bands, in our DFT code (129 atoms): 215 s on one H100."]}